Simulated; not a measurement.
{"material": "amorphous As₄₁Se₅₉", "family": "selector and phase-change alloys", "design": {"base": "As", "second": "Se", "second_percent": 59, "third": null, "third_percent": 0, "fourth": null, "fourth_percent": 0}, "nominal_atomic_percent": {"As": 41.0, "Se": 59.0}, "method": "One cell of this glass, which learned potentials quenched from the melt and DFT then relaxed. One cell's values scatter about the glass's. The melts were cooled under a load, which was chosen to bring six trial glasses near their measured densities. So fast a quench leaves more disorder than a real glass has, and the composition may really crystallise or unmix. VASP then calculated the cells in r²SCAN+rVV10 at one k-point, without spin. A cell counts as relaxed if no force is over 0.15 eV/Å. A learned potential proposes how the ions follow a strain or a field, and directions in which it slides are pinned. That can leave one cell's modulus a fifth too high. The moduli are Voigt's averages, an upper bound. Neighbours are counted within 0.4 Å of the sum of their covalent radii but not across four-membered rings, and their means are over the atoms. The mean bond length averages each kind of bond's median. The formation energy is from the elements' crystals and molecules, whose runs had their own cutoff and k-meshes, with no correction. The electrons' responses are plain r²SCAN's. The spectrum is of independent electrons on a finer mesh, with the empty bands raised by HSE06's shift. Tauc's line is fitted where α is 100,000 to 400,000 per cm. The index is at 1550 nm, from that spectrum alone. The index leaves out the defects' absorption, below the Tauc gap or under 0.25 eV in r²SCAN. A nearly gapless cell's index can be a fifth from the others'.", "check_against_measurements": {"summary": "Against measurements on chalcogenide films and glasses, this method's mean error, and its root-mean-square error in a change, were: density 3% low and 4% (32 cases, and 1 with no value); Young's modulus 14% low and 20% (32 cases); index 7% high and 11% (18 cases); dielectric constant κ 4% high and 24% (8 cases, and 2 with no value); Tauc gap 22% low and 29% (27 cases). Over amorphous materials of all sorts, they were 1% high and 2% for 50 bond lengths, and 1% high and 13% for 53 coordination numbers. Between like materials the Tauc gap did no better than predicting no change. There were too few cases to judge dielectric constant κ. No formation energy or thermal conductivity was compared.", "properties": {"density": {"bar": "met", "least_change_taken_as_resolved": "10%"}, "Young's modulus": {"bar": "missed, with an error in a change of 20%, against a bar of 13% and 44% for predicting no change", "least_change_taken_as_resolved": "22%"}, "refractive index": {"bar": "missed, with an error in a change of 11%, against a bar of 3.5% and 22% for predicting no change", "least_change_taken_as_resolved": "13%"}, "mean bond length": {"bar": "missed, with an error in a change of 2.7% among films, against a bar of 2% and 22% for predicting no change", "least_change_taken_as_resolved": "4%"}, "mean coordination number": {"bar": "missed, with an error in a change of 13% (15% among films), against a bar of 10% and 69% for predicting no change", "least_change_taken_as_resolved": "17%"}}, "failed": {"Tauc gap, between like materials": "an error in a change of 29%, against a bar of 9% and 24% for predicting no change"}}, "atoms_in_the_cell": {"As": 40, "Se": 58}, "density_g_per_cm3": 4.454, "youngs_modulus_gpa": 17.812, "mean_coordination": 2.408, "mean_bond_length_angstrom": 2.428, "formation_energy_ev_per_atom": -0.028, "static_dielectric_constant": 13.772, "refractive_index": 2.956, "tauc_gap_ev": 1.436, "bulk_modulus_gpa": 14.403, "shear_modulus_gpa": 6.883, "electronic_dielectric_constant": 8.631, "hse06_gap_between_levels_at_gamma_ev": 1.322, "failures": [], "structure_from_the_learned_potential": {"cubic_cell_side_angstrom": 14.137, "positions_angstrom": {"As": [[12.133, 0.463, 6.965], [1.24, 5.664, 12.234], [2.924, 9.477, 2.42], [7.102, 2.667, 3.584], [0.116, 2.693, 2.898], [3.623, 2.548, 1.709], [11.927, 7.945, 6.536], [9.263, 13.723, 13.414], [6.824, 13.504, 12.848], [6.563, 9.421, 7.862], [12.41, 11.003, 8.458], [11.426, 5.958, 1.59], [12.624, 0.509, 11.963], [9.766, 8.669, 2.416], [10.747, 2.807, 0.036], [13.95, 2.151, 6.496], [3.749, 12.901, 0.883], [4.898, 13.537, 7.435], [13.714, 6.637, 9.461], [2.919, 3.284, 7.77], [1.987, 11.934, 4.375], [6.011, 3.918, 9.687], [1.551, 12.679, 11.663], [8.698, 5.481, 11.891], [5.736, 5.614, 4.567], [8.875, 12.333, 1.297], [10.986, 0.174, 3.409], [1.777, 13.781, 7.044], [13.477, 5.259, 4.67], [13.803, 9.96, 12.572], [9.802, 2.339, 11.059], [4.262, 6.797, 8.205], [8.868, 9.919, 5.412], [9.233, 10.621, 10.01], [7.52, 14.122, 9.357], [6.048, 7.519, 11.089], [2.785, 8.208, 10.696], [10.504, 9.274, 13.008], [4.846, 10.661, 12.595], [0.878, 3.459, 13.386]], "Se": [[1.434, 4.016, 4.491], [3.129, 0.023, 9.004], [12.897, 13.698, 4.834], [12.199, 2.606, 10.857], [11.028, 12.135, 2.382], [3.679, 13.396, 12.595], [0.652, 3.155, 8.558], [8.544, 8.2, 7.065], [4.748, 8.494, 6.582], [12.483, 1.16, 0.23], [10.751, 3.733, 2.254], [3.269, 3.124, 13.49], [6.432, 5.685, 8.121], [10.122, 11.687, 8.1], [10.869, 11.288, 11.609], [1.984, 11.422, 6.755], [7.713, 4.978, 3.327], [0.254, 12.063, 13.598], [11.618, 7.692, 8.969], [8.875, 2.258, 5.175], [0.364, 4.527, 1.33], [3.614, 3.983, 9.986], [14.131, 6.977, 6.257], [1.725, 6.941, 0.098], [9.37, 4.427, 9.889], [0.793, 10.032, 3.381], [6.67, 1.209, 11.233], [9.318, 6.952, 0.774], [5.139, 0.666, 1.48], [7.665, 8.887, 3.559], [4.128, 11.013, 3.874], [12.172, 3.681, 5.972], [12.707, 10.224, 6.2], [8.675, 10.174, 0.213], [2.751, 7.357, 3.548], [5.596, 11.381, 0.815], [12.423, 9.457, 0.35], [6.436, 1.244, 7.595], [5.167, 3.279, 4.917], [10.965, 6.865, 3.765], [1.928, 9.024, 13.151], [8.528, 7.636, 10.856], [0.89, 8.703, 9.358], [9.763, 0.856, 9.208], [1.765, 1.105, 2.242], [0.814, 0.834, 11.534], [3.728, 0.228, 5.52], [2.983, 5.5, 6.662], [3.897, 10.141, 10.068], [6.172, 5.127, 11.902], [8.773, 1.526, 0.642], [5.604, 8.316, 13.237], [13.384, 13.249, 8.523], [9.073, 14.07, 4.869], [6.768, 11.599, 11.354], [4.554, 6.201, 2.545], [7.009, 11.219, 6.311], [13.139, 6.466, 11.842]]}}, "structure_relaxed_by_dft": {"cubic_cell_side_angstrom": 14.136, "positions_angstrom": {"As": [[12.157, 0.195, 7.023], [1.138, 5.601, 12.245], [2.77, 9.406, 2.443], [7.199, 2.791, 3.508], [14.13, 2.643, 2.905], [3.481, 2.486, 1.89], [11.934, 7.842, 6.497], [9.322, 13.743, 13.227], [6.815, 13.58, 12.826], [6.538, 9.601, 7.744], [12.266, 10.765, 8.615], [11.401, 5.947, 1.3], [12.583, 0.541, 11.894], [9.649, 8.667, 2.27], [10.722, 2.812, 14.105], [14.012, 1.972, 6.731], [3.692, 12.905, 1.083], [4.95, 13.526, 7.411], [13.688, 6.517, 9.452], [3.112, 3.302, 7.941], [1.957, 11.806, 4.603], [6.228, 4.154, 9.744], [1.562, 12.726, 11.835], [9.09, 5.543, 11.677], [5.722, 5.694, 4.592], [8.988, 12.392, 1.161], [11.077, 0.149, 3.428], [1.808, 13.662, 7.248], [13.373, 5.009, 4.864], [13.69, 10.056, 12.622], [9.72, 2.48, 10.858], [4.307, 6.837, 8.187], [8.757, 9.816, 5.195], [8.998, 10.885, 10.264], [7.634, 14.011, 9.224], [6.272, 8.016, 10.866], [2.75, 8.199, 10.716], [10.455, 9.164, 12.989], [4.631, 10.709, 12.747], [0.899, 3.399, 13.508]], "Se": [[1.337, 3.843, 4.612], [3.275, 14.132, 9.117], [13.019, 13.639, 4.831], [12.164, 2.666, 10.846], [11.121, 12.144, 2.287], [3.541, 13.638, 12.884], [0.815, 3.174, 8.678], [8.391, 8.216, 6.948], [4.69, 8.57, 6.555], [12.464, 1.151, 0.182], [10.658, 3.808, 2.151], [3.316, 3.276, 13.705], [6.513, 5.791, 8.03], [10.011, 11.436, 8.135], [10.963, 11.189, 11.627], [2.226, 11.298, 6.979], [7.775, 5.126, 3.412], [0.13, 12.155, 13.693], [11.559, 7.496, 8.876], [8.972, 2.318, 5.086], [0.294, 4.535, 1.416], [3.8, 4.156, 10.11], [14.125, 6.8, 6.298], [1.676, 6.917, 0.063], [9.433, 4.473, 9.568], [0.698, 9.989, 3.524], [6.65, 1.091, 11.065], [9.248, 6.989, 0.596], [5.081, 0.658, 1.682], [7.543, 8.647, 3.453], [4.043, 10.931, 3.859], [12.169, 3.434, 6.331], [12.82, 10.093, 6.371], [8.626, 10.213, 0.138], [2.656, 7.275, 3.545], [5.536, 11.384, 0.884], [12.434, 9.35, 0.376], [6.512, 1.199, 7.53], [5.29, 3.321, 4.936], [11.275, 7.004, 3.432], [1.848, 9.006, 13.124], [8.717, 8.276, 10.716], [0.882, 8.576, 9.291], [9.852, 0.756, 9.157], [1.561, 1.034, 2.127], [0.755, 0.823, 11.321], [3.596, 0.276, 5.643], [3.069, 5.449, 6.664], [3.732, 10.198, 10.116], [6.643, 5.586, 11.783], [8.762, 1.474, 0.525], [5.603, 8.465, 13.105], [13.352, 12.963, 8.614], [9.18, 14.122, 4.923], [6.43, 11.661, 11.407], [4.478, 6.151, 2.549], [7.008, 11.268, 6.044], [13.054, 6.471, 11.826]]}}, "run_times": ["melt and quench on a learned NEP in LAMMPS, and an anneal on PET-MAD-S 1.6, 6 runs (98 to 102 atoms): 763 to 797 s each on 4 vCPUs (Intel Xeon).", "r²SCAN+rVV10 relaxation in VASP, 6 runs (98 to 102 atoms): 481 to 1,914 s each on 16 vCPUs (AMD EPYC, Intel Xeon).", "r²SCAN response to a field in VASP, 4 runs (98 to 102 atoms): 1,562 to 3,164 s each on 16 vCPUs (AMD EPYC, Intel Xeon).", "r²SCAN+rVV10 force constants in VASP, 4 runs (98 to 102 atoms): 420 to 850 s each on 16 vCPUs (AMD EPYC, Intel Xeon).", "r²SCAN+rVV10 elastic constants in VASP, with no result: 609 s on 16 vCPUs (Intel Xeon).", "HSE06 levels in VASP, 4 runs (98 to 102 atoms): 153 to 207 s each on 16 vCPUs (AMD EPYC, Intel Xeon).", "r²SCAN optical spectrum in VASP, 4 runs (98 to 102 atoms): 365 to 640 s each on 16 vCPUs (AMD EPYC, Intel Xeon).", "r²SCAN+rVV10 elastic constants in VASP, 5 runs (98 to 102 atoms): 801 to 1,197 s each on 16 vCPUs (AMD EPYC, Intel Xeon)."]}